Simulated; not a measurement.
{"formula": "C5H8FNO2", "space_group": "P2_12_12_1", "property": "refractive index and optical absorption", "method": {"name": "r²SCAN+rVV10 by independent particles, moved to HSE06's gap, without excitons, local fields, phonons or spin–orbit coupling", "program": "dft", "known_error": "In our tests on three crystals of molecules or rare-gas atoms the refractive index was 6 to 9% too high, partly because their relaxed cells are denser than the measured ones."}, "notes": ["The onsets rest on HSE06's gap, which is too narrow in such crystals, and leave out excitons, which lower a real edge and so take back much of that error, or reverse it. In our two tests, that gap lay 0.3 and 0.4 eV above the measured edge of absorption.", "The remaining notes are on the crystal's structure and ground state.", "In a crystal of molecules, the gap in r²SCAN+rVV10 was typically 35 to 45% narrower than by G₀W₀ in our tests."], "structure": {"cell": {"a": 7.422, "b": 8.387, "c": 8.634}, "sites": [["C", "4a", 0.0075, 0.2254, 0.0854], ["C", "4a", 0.0992, 0.754, 0.2664], ["C", "4a", 0.1012, 0.1578, 0.6885], ["C", "4a", 0.1551, 0.3065, 0.6017], ["C", "4a", 0.2056, 0.6134, 0.2024], ["H", "4a", -0.009, 0.1848, 0.7674], ["H", "4a", 0.0032, 0.7964, 0.1799], ["H", "4a", 0.0419, 0.3816, 0.568], ["H", "4a", 0.0676, 0.0587, 0.6124], ["H", "4a", 0.1232, 0.5308, 0.1355], ["H", "4a", 0.1809, 0.989, 0.24], ["H", "4a", 0.226, 0.1019, 0.9008], ["H", "4a", 0.2273, 0.4504, 0.7964], ["O", "4a", -0.009, 0.8326, 0.5141], ["O", "4a", 0.0919, 0.0942, 0.0783], ["N", "4a", 0.2365, 0.8851, 0.2848], ["F", "4a", 0.2414, 0.2594, 0.4612]], "relaxed_in": "r²SCAN+rVV10", "starting_structure": "a measured one from the Crystallography Open Database"}, "values": {"refractive_index_at_long_wavelengths": 1.59, "electronic_permittivity": 2.53, "refractive_index_at_589_nm": 1.6, "refractive_index_at_589_nm_by_polarisation": {"along a": 1.57, "along b": 1.63, "along c": 1.61}, "birefringence_at_long_wavelengths": 0.061, "birefringence_at_589_nm": 0.065, "abbe_number": 71, "onset_of_direct_absorption_at_1_per_μm_eV": 7.09, "onset_above_band_gap_eV": 0.13, "onset_of_direct_absorption_at_10_per_μm_eV": 7.75, "direct_absorption_at_589_nm_per_μm": 0, "efficiency_of_an_ideal_solar_cell_0.5_μm_thick_by_direct_absorption_percent": 0.0}, "ground_state": {"method": "r²SCAN+rVV10", "program": "dft", "energy_above_hull_meV_per_atom": 201, "magnetic_order": "none"}, "notes_on_the_results": {"notes": ["Every transition is moved up by 1.37 eV, which makes the least direct gap 6.97 eV, as in HSE06. That is also its band gap.", "The transition across r²SCAN+rVV10's least direct gap, at Γ, is forbidden or nearly so: its Kane energy 2|p|²/m is under 0.01 eV. The first transition at that point whose mean Kane energy is 1 eV or more lies 0.97 eV higher.", "Some polarisation reaches 1 per μm at 7.08 eV, and at 7.19 eV all of them do, a spread of 0.11 eV. By axis, it is first reached at 7.08 eV along a, 7.08 eV along b and 7.19 eV along c.", "Up to 14 eV, the mean ε₂, smoothed by 0.1 eV, has a peak of 2.5 at 8.2 eV."]}, "run_times": {"this_property": ["HSE06 single point with band energies (68 atoms, 3×3×3 k-mesh, bands at 7 k-points): 57 s on 16 vCPUs (AMD EPYC).", "r²SCAN+rVV10 single point with independent-particle optics (68 atoms, 36 k-points, 18-point k-mesh for the optics, 256 bands, k·p interpolation between the k-points): 59 s on 16 vCPUs (AMD EPYC).", "r²SCAN+rVV10 single point with independent-particle optics (68 atoms, 36 k-points, 1 k-point for the optics, 109 empty bands): 28 s on 16 vCPUs (AMD EPYC).", "Together these used 38 vCPU-minutes."]}}